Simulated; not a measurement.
{"formula": "C8H16CuN4O2", "space_group": "P-1", "property": "refractive index and optical absorption", "method": {"name": "r²SCAN+rVV10 by independent particles, moved to HSE06's gap, without excitons, local fields, phonons or spin–orbit coupling", "program": "dft", "known_error": "We have no test on magnets, and in our tests on 54 other crystals with direct gaps over 1.2 eV, it missed the refractive index measured below the gap by 3% on average."}, "notes": ["The onsets share the error of HSE06's gap. In our tests on nine magnetic oxides of copper, HSE06's gap was always wider than the measured one, by 1.4 eV on average.", "Coordinates of k are in the reciprocal axes of the conventional cell.", "The remaining notes are on the crystal's structure and ground state.", "Without a U, the gap in r²SCAN+rVV10 of a compound with moments on an open d shell can be several times too narrow.", "r²SCAN+rVV10 can choose the wrong magnetic order, or give one to a crystal that really has none."], "caution": "Some of these results are doubtful; see the notes after them.", "values": {"refractive_index_at_long_wavelengths": 1.63, "electronic_permittivity": 2.66, "refractive_index_at_589_nm": 1.65, "refractive_index_at_589_nm_by_polarisation": {"at 42° from c": 1.54, "at 48° from a": 1.6, "at 21° from b": 1.8}, "birefringence_at_long_wavelengths": 0.241, "birefringence_at_589_nm": 0.265, "abbe_number": 38, "onset_of_direct_absorption_at_1_per_μm_eV": 3.57, "onset_above_band_gap_eV": 0.04, "onset_of_direct_absorption_at_10_per_μm_eV": 4.54, "direct_absorption_at_589_nm_per_μm": 0, "efficiency_of_an_ideal_solar_cell_0.5_μm_thick_by_direct_absorption_percent": 0.2}, "structure": {"cell": {"a": 7.397, "b": 8.599, "c": 9.155, "alpha": 77.79, "beta": 70.12, "gamma": 78.21}, "sites": [["N", "2i", 0.1348, 0.4425, 0.1333], ["N", "2i", 0.1359, 0.1792, 0.6504], ["N", "2i", 0.2263, 0.4883, 0.6296], ["N", "2i", 0.2477, 0.7231, 0.1755], ["H", "2i", 0.0177, 0.0117, 0.8434], ["H", "2i", 0.028, 0.2702, 0.4566], ["H", "2i", 0.0451, 0.9563, 0.6625], ["H", "2i", 0.1946, 0.8683, 0.9735], ["H", "2i", 0.2261, 0.1092, 0.4256], ["H", "2i", 0.2236, 0.8208, 0.3733], ["H", "2i", 0.2653, 0.3056, 0.4287], ["H", "2i", 0.3055, 0.9496, 0.1937], ["H", "2i", 0.3132, 0.6719, 0.9475], ["H", "2i", 0.3095, 0.1001, 0.7992], ["H", "2i", 0.3655, 0.566, 0.3412], ["H", "2i", 0.3844, 0.0031, 0.6297], ["H", "2i", 0.4242, 0.2054, 0.6111], ["H", "2i", 0.445, 0.8172, 0.9624], ["H", "2i", 0.4348, 0.5055, 0.1536], ["H", "2i", 0.5387, 0.6641, 0.1789], ["Cu", "2i", 0.0028, 0.382, 0.7513], ["C", "2i", 0.0027, 0.0584, 0.7272], ["C", "2i", 0.1226, 0.3427, 0.0665], ["C", "2i", 0.1644, 0.2183, 0.48], ["C", "2i", 0.2036, 0.8635, 0.2579], ["C", "2i", 0.2767, 0.608, 0.6398], ["C", "2i", 0.3037, 0.7737, 0.004], ["C", "2i", 0.3266, 0.1175, 0.6744], ["C", "2i", 0.4073, 0.6075, 0.2148], ["O", "2i", 0.1204, 0.24, 0.996], ["O", "2i", 0.3324, 0.7279, 0.6432]], "relaxed_in": "r²SCAN+rVV10", "starting_structure": "a measured one from the Crystallography Open Database"}, "ground_state": {"method": "r²SCAN+rVV10", "program": "dft", "energy_above_hull_meV_per_atom": 179, "magnetic_order": "antiferromagnetic", "kind_of_order_is_decided_in_this_method": false}, "notes_on_the_results": {"notes": ["Every transition is moved up by 1.97 eV, which makes the least direct gap 3.57 eV, as in HSE06. The band gap in HSE06 is 3.54 eV, and without phonons nothing is absorbed between the two.", "The transition across r²SCAN+rVV10's least direct gap, at the zone-boundary point k = (0.5, 0.5, 0), is weak: its Kane energy 2|p|²/m is 0.01 eV, as a mean over polarisations. No transition at that point up to 3.0 eV higher has a mean Kane energy of 1 eV.", "Up to 11 eV, the mean ε₂, smoothed by 0.1 eV, has peaks of 1.3 at 4.7 eV, 0.51 at 5.6 eV, 1.1 at 6.0 eV and 2.9 at 9.3 eV.", "The shift exceeds the gap that it corrects, so the strength of the absorption near the edge is uncertain. Where that absorption is strong, the index is uncertain too, even at long wavelengths. In a magnet one shift for all transitions is crude, and those within an ion's own shell, which colour many such crystals, are missing. Local fields, which are strong in a molecule or a molecular ion, would lower the index most along its bonds, and can halve the birefringence, though they hardly changed a carbonate's.", "The remaining notes are on the crystal's structure and ground state.", "Its volume ends 10% smaller than in the measured structure from which it began. The calculation leaves out thermal and zero-point expansion.", "The magnetic order is undecided, since the lowest states are too close to rank with confidence.", "The gap depends on the order: in r²SCAN+rVV10 and on the same k-points, another state, with a net moment of 1.0 μB per formula unit, has a gap that is 0.09 eV narrower."]}, "run_times": {"this_property": ["HSE06 single point with band energies (62 atoms, 12 k-points, bands at 6 k-points, spin-polarised): 2.1 min on 16 vCPUs (Intel Xeon).", "r²SCAN+rVV10 single point with independent-particle optics (62 atoms, 80 k-points, 236 bands, k·p interpolation between the k-points, spin-polarised): 5.4 min on 16 vCPUs (Intel Xeon).", "r²SCAN+rVV10 single point with independent-particle optics (62 atoms, 80 k-points, 1 k-point for the optics, 78 empty bands, spin-polarised): 3.8 min on 16 vCPUs (Intel Xeon).", "Together these used 3.0 vCPU-hours."]}}